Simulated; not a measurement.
{"formula": "CoNi9Rh2", "space_group": "P4/mmm", "property": "electric field gradients and quadrupole couplings", "method": {"name": "r²SCAN", "program": "our DFT code", "known_error": "In our tests on 74 crystals, none a known magnet or with a U, 83 quadrupole couplings lay typically 10% from the measured ones, but small ones can be far off, and in four salts with nearly degenerate d orbitals Fe's Mössbauer splittings were mostly 1.6 to 3 times too large."}, "notes": ["The gradients are for atoms at rest. Vzz is the tensor's principal value of largest size. A coupling is the size of eQVzz/h, for the isotope's tabulated quadrupole moment Q (Stone, IAEA, INDC(NDS)-0833, 2021). A site's number counts its element's sites in the structure's order.", "The gradient at Ni1, Ni2, Ni3 and Ni4 is less sure than the known error says. In our repeats of gradients over 0.3 × 10²¹ V/m² that passed our other checks, our DFT code's and VASP's sizes differed by over a quarter at 17 of 48 sites of Ni and 12 of 44 of Ir, against 4% of all others.", "The gradients are those of the magnetic state, whose order, uneven filling of the orbitals or slight distortion can give a site a gradient or an asymmetry that the structure's symmetry forbids. Where it makes a site's atoms differ, the largest is given. An NQR line leaves out the hyperfine field of that order, which would split it.", "The remaining notes are on the crystal's structure and ground state.", "r²SCAN puts the magnetic metals Cr, Fe and Co too low in energy beside many of their compounds, so one that has been made can seem unstable, most of all where that element is among its competing phases.", "r²SCAN can give a metal moments that are too large, or that the real one lacks, and can choose the wrong order."], "caution": "Some of these results are doubtful; see the notes after them.", "values": {"sites": {"Co": {"Vzz_1e21_V_per_m2": 4.9, "asymmetry": 0.0, "Vzz_axis": "along c", "isotope": "59Co", "quadrupole_coupling_size_MHz": 49.8, "highest_NQR_line_MHz": 10.7}, "Ni1": {"Vzz_1e21_V_per_m2": 2.33, "asymmetry": 0.0, "isotope": "61Ni", "quadrupole_coupling_size_MHz": 9.13, "highest_NQR_line_MHz": 4.56}, "Ni2": {"Vzz_1e21_V_per_m2": 3.03, "asymmetry": 0.29, "isotope": "61Ni", "quadrupole_coupling_size_MHz": 11.9, "highest_NQR_line_MHz": 6.02}, "Ni3": {"Vzz_1e21_V_per_m2": 2.23, "asymmetry": 0.0, "isotope": "61Ni", "quadrupole_coupling_size_MHz": 8.72, "highest_NQR_line_MHz": 4.36}, "Ni4": {"Vzz_1e21_V_per_m2": 1.36, "asymmetry": 0.88, "isotope": "61Ni", "quadrupole_coupling_size_MHz": 5.34, "highest_NQR_line_MHz": 2.99}, "Rh": {"Vzz_1e21_V_per_m2": -0.41, "asymmetry": 0.0}}}, "structure": {"cell": {"a": 3.573, "c": 10.566}, "sites": [["Co", "1a", 0, 0, 0], ["Ni", "1c", 0.5, 0.5, 0], ["Ni", "2e", 0, 0.5, 0.5], ["Ni", "2h", 0.5, 0.5, 0.331], ["Ni", "4i", 0, 0.5, 0.1585], ["Rh", "2g", 0, 0, 0.3288]], "relaxed_in": "r²SCAN", "starting_structure": "a calculated one from the Alexandria database"}, "ground_state": {"method": "r²SCAN", "program": "our DFT code", "energy_above_hull_meV_per_atom": 18, "magnetic_order": "ferromagnetic"}, "notes_on_the_results": {"notes": ["By Löwdin's projections, Co's d orbitals hold 7.69 electrons, and dxy + dx²−y² − (dxz + dyz)/2 − dz² is +0.16, with z along the axis of Vzz. These counts move charge from anions to cations, so they compare only between sites with like neighbours, and to about 0.03 electron. A positive imbalance makes Vzz more positive, but uneven p orbitals, which aren't counted, often outweigh it.", "At Ni1, Ni2, Ni3, Ni4 and Rh, a coarser mesh of k-points may change the gradient by up to a quarter, or by 0.04 × 10²¹ V/m² where it is small.", "Where the asymmetry is near 1, Vzz's sign and axis say little.", "The remaining notes are on the crystal's structure and ground state.", "The ground state leaves out spin–orbit coupling, which is strong on Rh, and can change or remove the moments, and with them the order and any gap."]}, "run_times": {"this_property": ["Our DFT code, r²SCAN single point with electric field gradients, 2 runs (12 atoms, spin-polarised): 72 s (726 k-points) and 86 s (1,296 k-points) on 16 vCPUs.", "Our DFT code, r²SCAN single point (12 atoms, 726 k-points, spin-polarised): 35 s on 16 vCPUs (AMD EPYC).", "Together these used 51 vCPU-minutes."]}}